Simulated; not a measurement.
{"material": "amorphous Si₈₁H₁₉ at 2.246 g/cm³", "nominal_atomic_percent": {"H": 19.0, "Si": 81.0}, "how_its_cells_were_made": "Learned potentials (NEPs) cooled 6 melts of about 116 atoms (starting temperature 1900 to 2200 K) at 4.2 to 19 K/ps, at the stated density. Of several coolings of each, the amorphous one of lowest energy was annealed by the learned potential PET-MAD. The amorphous ones were 4 from NEP89 and 2 from the NEP fitted to PBEsol. VASP, in r²SCAN+rVV10 without spin, then relaxed each glass's atoms at 0 K. Springs hindered gas molecules from forming while it was hot. The density is an input. So fast a quench leaves far more dangling bonds than a real film has, and the composition may really crystallise or unmix.", "cell": "Number 6 of 6. One cell's values scatter about the glass's.", "atoms_in_the_cell": {"H": 22, "Si": 94}, "structure": {"method": "A learned potential's quench, last relaxed in r²SCAN+rVV10 by our DFT code.", "cubic_cell_side_angstrom": 12.532, "positions_angstrom": {"H": [[7.56, 11.58, 2.69], [4.91, 2.7, 3.21], [1.8, 2.44, 6.61], [12.15, 5.08, 2.82], [9.34, 3.36, 5.6], [9.57, 0.7, 12.31], [7.12, 3.76, 4.41], [0.04, 0.02, 2.1], [10.84, 2.91, 2.21], [2.81, 1.31, 2.12], [12.05, 2.04, 1.55], [9.4, 11.18, 0.02], [5.17, 0.76, 1.76], [1.76, 0.73, 4.83], [10.09, 1.63, 3.55], [12.34, 3.17, 3.79], [3.96, 11.3, 2.07], [5.53, 0.77, 4.64], [3.48, 12.38, 3.78], [7.96, 0.87, 3.36], [11.82, 11.01, 12.0], [2.83, 2.55, 4.46]], "Si": [[5.35, 0.84, 10.53], [9.7, 7.26, 2.19], [9.44, 2.32, 8.69], [1.6, 8.71, 6.94], [6.51, 10.57, 8.47], [9.89, 0.66, 4.65], [12.34, 1.58, 10.97], [7.24, 7.2, 7.17], [8.53, 5.43, 7.97], [2.73, 4.54, 2.12], [11.92, 11.83, 10.76], [4.65, 11.84, 8.88], [2.63, 2.35, 1.06], [10.79, 7.25, 11.13], [9.64, 5.51, 3.74], [11.39, 7.71, 8.96], [6.17, 5.49, 1.82], [7.28, 5.16, 3.91], [0.81, 12.14, 5.09], [7.22, 6.84, 11.13], [11.03, 3.26, 10.06], [9.69, 9.22, 8.7], [4.52, 12.22, 4.83], [12.34, 4.24, 8.44], [2.66, 4.04, 4.37], [6.82, 1.87, 7.11], [5.99, 6.35, 5.36], [10.06, 11.33, 9.47], [10.41, 11.09, 3.78], [9.02, 4.62, 0.4], [3.64, 5.85, 7.82], [3.48, 12.3, 6.93], [10.75, 9.4, 5.41], [11.65, 0.78, 6.18], [3.4, 1.72, 11.43], [1.8, 1.4, 9.75], [7.85, 11.72, 9.95], [3.77, 9.98, 1.4], [0.35, 4.08, 4.85], [4.67, 8.18, 4.9], [1.08, 7.9, 9.04], [1.64, 5.61, 8.97], [7.66, 3.23, 11.65], [1.74, 10.09, 0.26], [8.22, 0.25, 6.2], [10.82, 5.84, 7.68], [7.24, 10.17, 3.07], [0.22, 9.42, 1.8], [5.72, 3.76, 0.3], [11.38, 5.84, 5.39], [2.86, 1.87, 7.7], [1.22, 11.67, 9.3], [0.04, 7.89, 5.21], [2.16, 8.76, 10.94], [0.19, 2.76, 6.71], [10.05, 0.28, 7.75], [3.81, 8.07, 7.06], [5.6, 2.18, 2.0], [5.49, 9.87, 12.34], [4.13, 3.92, 11.12], [7.8, 6.72, 0.85], [4.28, 4.78, 5.87], [8.79, 8.94, 6.6], [6.6, 11.95, 11.88], [3.45, 7.03, 11.85], [3.14, 10.76, 10.28], [4.05, 6.41, 1.58], [0.01, 11.38, 3.03], [8.16, 1.09, 0.12], [7.36, 4.86, 9.9], [10.79, 5.01, 11.55], [9.54, 3.59, 2.39], [11.0, 8.43, 0.65], [9.15, 9.72, 0.06], [7.31, 10.69, 6.33], [8.82, 8.4, 10.67], [5.64, 8.43, 8.51], [3.43, 8.19, 2.94], [4.85, 3.06, 7.3], [2.05, 12.17, 11.84], [5.7, 10.23, 4.75], [8.52, 3.44, 6.86], [1.54, 11.02, 6.99], [0.42, 2.5, 0.47], [5.16, 4.55, 9.12], [7.19, 9.03, 1.1], [1.13, 7.79, 3.11], [7.89, 1.92, 2.31], [9.26, 9.1, 3.54], [7.34, 1.43, 9.36], [2.22, 5.19, 11.16], [0.32, 4.8, 12.51], [5.28, 8.0, 10.8], [0.72, 5.72, 2.05]]}}, "density": {"method": "It's an input.", "g_per_cm3": 2.25}, "pressure": {"method": "The static pressure at that density, in r²SCAN+rVV10 by our DFT code.", "known_error": "It was within 1.5 GPa of VASP's in 19 films. It depends on the quench, and isn't a prediction of a deposited film's stress.", "gpa": 4.0}, "thermal_conductivity": {"method": "Calculated by the harmonic theory of Allen and Feldman, in r²SCAN+rVV10 without spin, by our plane-wave PAW DFT code. That relaxed the cell's atoms again at its volume, to 0.003 eV/Å, and found its force constants by perturbation theory, at 500 eV and the k-point (¼, ¼, ¼). They were interpolated to 4×4×4 wavevectors. The long-ranged forces of the Born charges are left out in this cell, where the filled and empty levels at that k-point, which may be a defect's, lie within 0.5 eV, and the levels there are smeared by 0.05 eV. A mode's diffusivity sums its couplings to the others by the heat flux, and we gave that sum's delta function a Gaussian's standard deviation of 1.1 meV, which is four spacings of the lower half of the modes. The modes have Bose–Einstein statistics, and the structure is frozen at every temperature. Anharmonicity, the long free paths of sound waves, any electrons' heat and a film's interfaces are left out.", "known_error": "It failed its check, and can read far too low. For 17 films of silicon nitride, silicon and carbon at room temperature, it gave a median 0.7 of the measured value, and 0.4 to 1.0 for eight in ten. It told them apart no better than one constant does. Hydrogenated silicon came out at a third of the measured value, and a bulk diamond-like carbon at under a tenth. Three carbon films read 0.8 to 1.5 at room temperature, and 0.4 to 0.9 at 100 K.", "at_300_k_w_per_m_k": 0.599, "along_x_y_and_z_at_300_k_w_per_m_k": [0.661, 0.551, 0.584], "by_temperature_w_per_m_k": {"100 K": 0.359, "150 K": 0.465, "200 K": 0.531, "250 K": 0.572, "300 K": 0.599, "400 K": 0.629, "500 K": 0.645, "600 K": 0.654}}, "run_times": ["r²SCAN+rVV10 relaxation, perturbation theory and Allen–Feldman sums in our DFT code (116 atoms): 1,537 s on 16 vCPUs (AMD EPYC)."]}